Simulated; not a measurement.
{"property": "capture of carriers at a defect's level", "host": "monoclinic HfO₂", "formula": "HfO2", "space_group": "P2_1/c", "defect": "Ru on a site of Hf", "symbol": "Ru_Hf", "level": "(-1/-2)", "series": ["Capture at the levels of Ru_Hf in monoclinic HfO₂", "Capture at the (-1/-2) level of Ru_Hf in monoclinic HfO₂, alone and with a neighbouring defect", "Capture at the (-1/-2) level of defects on a site of Hf in monoclinic HfO₂", "Capture at the (-1/-2) level of Ru on a cation's site, in several hosts"], "method": "Every value is calculated by DFT, and not measured, in our plane-wave PAW DFT code. Each is under its method's name: the screened hybrid HSE06; DD-r²SCAN, which is r²SCAN with a share of 1/ε∞ = 0.22 of unscreened exact exchange; the middle-range hybrid HISS; or plain r²SCAN, whose gap is too narrow. The cell has 144 sites, on r²SCAN's lattice, with one mean-value k-point and smooth cutoffs centred on 510 eV (HSE06 and HISS) and 540 eV (DD-r²SCAN and r²SCAN). Each charge's start came from a search of many sites, shapes and spins in r²SCAN and HSE06. HSE06 relaxed those starts. To find two states that a downhill path joins, one charge's structure is then given the other charge and relaxed. Each method relaxed both states at those spins, and followed each along the line through the minima, with closed shells kept unpolarised. Lower electronic states were searched for at both minima's structures, and not at the other points. The points take a looser SCF tolerance than the default, which moved a test's energy by under 0.2 meV. Where the carrier leaves its orbital on the defect, the difference of the two curves is extended as a straight line. Levels have Kumagai and Oba's correction (Phys. Rev. B 89, 195205), and count from that method's own band edges. The ions beyond the cell are added, as a second vibration that a point charge displaces, to the relaxation energies, Huang–Rhys factors, light, barriers and cross-sections. Cross-sections follow Alkauskas, Yan and Van de Walle (Phys. Rev. B 90, 075202), on each method's anharmonic curves. All take HSE06's electron–phonon coupling with the bands within 26 meV of the edge, uncorrected for the cell's charge, and a point charge's Sommerfeld factor at HSE06's harmonic mean mass. That analysis is by our own code. There is no spin–orbit coupling, dispersion term, vibrational entropy or narrowing of the gap by vibrations.", "lab_check": {"result": "This kind missed most of the marks that were set before it was compared with measurements. Only its levels passed. The figures are HSE06's, mostly for Si, Ge and GaN, and no gate oxide or silicon nitride was checked.", "levels": "Passed in HSE06 and DD-r²SCAN, and missed in the other two. 55 of 57 were found, and missed by 0.13 eV on average (10% of the gap), and by up to 0.67. DD-r²SCAN's missed by 0.13, HISS's by 0.18 and r²SCAN's by 0.28. Differences within a host missed by 0.14 eV, which is 90% of their mean size, though those over 0.2 eV had the right sign in 93% of pairs. The only three in oxides (Ga₂O₃ and ZnO) were all about 0.4 eV too shallow (34 to 71% of their depth). HSE06's gaps of GaN and AlN are 8% too narrow, and the other hybrids' 5 to 16% too wide. Oxides' gaps may be further off.", "relaxation_energies": "Missed. 20 were too large by 0.17 eV on average (53% of the measured mean), as an offset and not a factor, and the other hybrids' were larger still. In GaN about 0.07 eV of that comes from how the measured ones are defined. Changes within a host were good to 28%, and those over 0.1 eV had the right sign in 96% of pairs. Ten phonon energies were 37% too low, largely as they leave out the ions beyond the cell.", "light": "Missed. All 16 energies were too low, by 0.45 eV on average (17%; DD-r²SCAN's missed by 12% and HISS's by 11%) and by up to 1.3 in ZnO, though changes over 0.2 eV within a host all had the right sign. Ten widths in GaN were within 11% on average, but their order was unreliable.", "cross_sections": "Missed badly. 30 of 44 got a value. The 16 that release under three times their relaxation energy were off by a median factor of 10, and by up to 10⁵. The other 14 were off by a median factor of about 6,000, and by up to 10¹⁰ or more, nearly all too low, as were all 7 at attractive centres.", "barriers": "Missed. The cross-sections' own had a value for only 11, which missed by 0.02 eV on average, or as much as their size. Of the 16 classical barriers on the curves, 8 were under 0.1 eV, and the rest were 0.12 to 2.3 eV. So a high barrier or a small cross-section here doesn't show that the real capture is slow."}, "known_error": "A random sample, of 69 levels of 25 defects, was repeated in HSE06 in a cell about twice as large, at one k-point. In gaps over 2 eV the levels moved by 0.3% of the gap on average, the relaxation energies by 1.5% of their mean and the barriers by 5% of theirs. In narrower gaps those were 1.3%, 7% and 27%, the last mostly in a few cases. Cross-sections typically moved under twofold, but at worst by over 10⁵ (in Ge). By the later, fuller set of those repeats, about one in nine distances between the minima, and one in seven Huang–Rhys factors, moved by 10% or more. Searching 26 crossings in all coordinates changed their barriers by about 20% of their mean, and lowered 5 by over 0.1 eV. In a small cell, VASP's HSE06 repeated 172 sums of the two relaxation energies to 0.3% of their mean in the wider gaps, and to 0.5% in the narrower. In one more it ended in another electronic state, and was 55% higher. A barrier that rests on an extended curve is rough. Searching 47 defects again, with three times the random moves, found a state that was over 0.1 eV lower at 5 of their 154 stable charges (3%), all in oxides.", "definitions": "Q is the mass-weighted distance along the straight line from the higher charge's minimum (x = 0) to the lower's (x = 1). A charge's relaxation energy is its energy at the other's structure above its own minimum. Its phonon energy is from the cell's curvature along Q about that minimum, and its Huang–Rhys factor counts the phonons in its relaxation. A barrier on the curves is the least classical energy at which the two states meet, with the carrier at its band's edge. Tunnelling or a crossing off the line can make a real activation energy far lower, and a repulsive centre's field adds to it. Marcus's is (released − λ)²/4λ, for the mean relaxation energy λ, where the two are within twofold. A capture is inverted if it releases more than the final charge's relaxation energy. Light's energies are vertical ones, between the level and that band's edge. They're given where they lie in the gap and both charges keep the carrier on the defect, and don't show that it glows. A width is at half height, for a Gaussian. It takes one vibration along the line for all those in the cell, and so is narrower than they would give wherever soft and stiff ones both take part. A cross-section is for direct capture by many phonons alone, into one final structure, and is the coefficient over √(3kT/m), with the density-of-states mass. It leaves out capture through excited or hydrogen-like states, other vibrations, Auger capture and light, so a real one can be far larger. The carrier is taken to be in its band, though many oxides trap holes by themselves. A host's atom between the sites, with an empty site beside it, has sometimes just swung aside by about 1 Å, with its bonds whole. A small v is a vacancy.", "notes_with_values_in_HSE06_unless_they_name_another_method": ["In this host HSE06 traps a hole with no defect, about 0.11 eV from its band's edge. So a defect binds one only by as much as its level is deeper than that."], "band_gap_eV": {"HSE06": 5.72, "DD-r²SCAN": 6.58, "HISS": 6.58, "r²SCAN": 4.59}, "level_above_valence_band_eV": {"HSE06": 4.13, "DD-r²SCAN": 4.61, "HISS": 4.72, "r²SCAN": 3.42}, "distance_between_the_minima_u½Å": {"HSE06": 2.06, "DD-r²SCAN": 1.94, "HISS": 1.8, "r²SCAN": 2.29}, "longest_move_of_an_atom_Å": {"HSE06": 0.15, "DD-r²SCAN": 0.14, "HISS": 0.13, "r²SCAN": 0.16}, "part_of_each_relaxation_energy_from_ions_beyond_the_cell_eV": 0.28, "states": [{"charge": -1, "net_spin_μB": 1, "structure_in_HSE06": "One Ru lies on a 7-fold site of Hf, with 6 O at 1.99 to 2.22 Å.", "relaxation_energy_eV": {"HSE06": 0.96, "DD-r²SCAN": 0.97, "HISS": 1.01, "r²SCAN": 0.91}, "phonon_energy_meV": {"HSE06": 37, "DD-r²SCAN": 40, "HISS": 44, "r²SCAN": 33}, "Huang_Rhys_factor": {"HSE06": 21.0, "DD-r²SCAN": 21.0, "HISS": 20.0, "r²SCAN": 23.0}}, {"charge": -2, "net_spin_μB": 0, "structure_in_HSE06": "One Ru lies 0.32 Å from a 7-fold site of Hf, with 6 O at 2.03 to 2.34 Å.", "relaxation_energy_eV": {"HSE06": 0.91, "DD-r²SCAN": 0.93, "HISS": 0.97, "r²SCAN": 0.84}, "phonon_energy_meV": {"HSE06": 35, "DD-r²SCAN": 37, "HISS": 42, "r²SCAN": 30}, "Huang_Rhys_factor": {"HSE06": 21.0, "DD-r²SCAN": 21.0, "HISS": 20.0, "r²SCAN": 22.0}}], "electron_capture": {"reaction": "Ru_Hf(-1) + e⁻ → Ru_Hf(-2)", "centre": "repulsive", "energy_released_eV": {"HSE06": 1.59, "DD-r²SCAN": 1.97, "HISS": 1.86, "r²SCAN": 1.16}, "barrier_on_the_curves_eV": {"r²SCAN": 0.04}, "Marcus's_barrier_eV": {"HSE06": 0.12, "DD-r²SCAN": 0.27, "HISS": 0.19, "r²SCAN": 0.02}, "emitted_light_eV": {"HSE06": 0.69, "DD-r²SCAN": 1.04, "HISS": 0.88, "r²SCAN": 0.32}, "its_width_at_0_K_eV": {"HSE06": 0.5, "DD-r²SCAN": 0.51, "HISS": 0.54}, "absorbed_light_that_frees_the_carrier_eV": {"HSE06": 2.55, "DD-r²SCAN": 2.94, "HISS": 2.87, "r²SCAN": 2.07}, "doubts_on_the_cross_section": "With the coupling at Ru_Hf(-1) instead, HSE06 gives 3.4e-20 cm².", "direct_multiphonon_cross_section_at_300_K_cm²": {"HSE06": 7.3e-23, "DD-r²SCAN": 1.9e-24, "HISS": 1.3e-23, "r²SCAN": 1e-21}, "its_range_among_the_hybrids_in_decades": 1.6, "in_HSE06": {"coupling_eV_per_u½Å": 0.0001, "coupling_taken_at": "Ru_Hf(-2)", "Sommerfeld_factor_at_300_K": 0.009, "coefficient_at_300_K_cm³_per_s": 6.8e-16, "cross_section_cm²": {"150 K": 1e-23, "450 K": 2.4e-22}, "its_activation_energy_near_300_K_eV": 0.08}}, "hole_capture": {"reaction": "Ru_Hf(-2) + h⁺ → Ru_Hf(-1)", "centre": "attractive", "energy_released_eV": {"HSE06": 4.13, "DD-r²SCAN": 4.61, "HISS": 4.72, "r²SCAN": 3.42}, "barrier_rests_on_an_extended_curve_in": "HSE06, DD-r²SCAN, HISS and r²SCAN", "barrier_on_the_curves_eV": {"HSE06": "over 2.5", "DD-r²SCAN": "over 2.5", "HISS": "over 2.5"}, "Marcus's_barrier_eV": {"HSE06": "over 2.5", "DD-r²SCAN": "over 2.5", "HISS": "over 2.5", "r²SCAN": 1.86}, "emitted_light_eV": {"HSE06": 3.17, "DD-r²SCAN": 3.64, "HISS": 3.71, "r²SCAN": 2.51}, "its_width_at_0_K_eV": {"HSE06": 0.51, "DD-r²SCAN": 0.53, "HISS": 0.55, "r²SCAN": 0.49}, "absorbed_light_that_frees_the_carrier_eV": {"HSE06": 5.03, "DD-r²SCAN": 5.54, "HISS": 5.69, "r²SCAN": 4.26}, "doubts_on_the_cross_section": "In HSE06 the capture releases over three times its relaxation energy, where one vibration gives far too little, and other routes usually take over. An attractive centre often captures much faster through its hydrogen-like states.", "direct_multiphonon_cross_section_at_300_K_cm²": {"HSE06": "under 1e-24", "DD-r²SCAN": "under 1e-24", "HISS": "under 1e-24", "r²SCAN": "under 1e-24"}, "in_HSE06": {"coupling_eV_per_u½Å": 0.0077, "coupling_taken_at": "Ru_Hf(-1)", "Sommerfeld_factor_at_300_K": 30.0}}, "agreement_between_methods": {"the_level_lies": {"in the gap's upper half": "HSE06, DD-r²SCAN, HISS and r²SCAN"}, "the_lower_barrier_on_the_curves_is": {"the electron's": "HSE06, DD-r²SCAN, HISS and r²SCAN"}, "the_electron's_capture_is": {"inverted": "HSE06, DD-r²SCAN, HISS and r²SCAN"}, "the_hole's_capture_is": {"inverted": "HSE06, DD-r²SCAN, HISS and r²SCAN"}, "range_of_λ_among_the_hybrids_as_percent_of_its_mean": 6}, "atoms_in_HSE06": {"orbital_that_takes_the_carrier": "By Löwdin's projections at x = 0.5 and one k-point, which can make like atoms differ, it has 83% on Ru1 (mostly d), and 0% on the half of the atoms that is furthest from the defect.", "bonds_and_near_distances_that_change_most_Å_from_-1_to_-2": ["O6–Ru1 2.223 → 2.341", "O5–Ru1 2.170 → 2.247", "Hf1–O8 2.151 → 2.222", "O3–Ru1 2.093 → 2.151", "Hf1–O9 2.146 → 2.203", "O2–Ru1 1.994 → 2.044"], "columns": "atom | place at x = 0, in Å from the defect's middle | move to x = 1, in Å | moments at x = 0 and 1, in μB | Bader charges likewise", "nearest_atoms": ["Ru1 | 0.00 0.00 0.00 | 0.03 -0.01 0.10 | 0.85 0.00 | 1.61 1.19", "O1 | 1.70 -1.02 0.10 | 0.08 -0.02 -0.03 | 0.03 0.00 | -1.25 -1.27", "O2 | 0.73 0.77 1.69 | 0.01 0.04 0.14 | 0.02 0.00 | -1.25 -1.27", "O3 | 1.09 1.54 -0.91 | -0.01 0.04 0.02 | 0.00 0.00 | -1.28 -1.29", "O4 | -1.11 -1.49 1.01 | -0.03 -0.06 0.03 | 0.00 0.00 | -1.33 -1.35", "O5 | -1.64 1.18 0.79 | -0.07 0.04 0.03 | 0.02 0.00 | -1.35 -1.37", "O6 | -0.70 -1.35 -1.62 | -0.02 -0.02 -0.04 | 0.01 0.00 | -1.35 -1.36", "O7 | -1.31 1.24 -1.96 | -0.05 0.06 -0.08 | 0.04 0.00 | -1.37 -1.37", "Hf1 | 2.43 -0.36 1.97 | -0.06 -0.01 -0.04 | 0.01 0.00 | 2.77 2.75", "O8 | 4.00 -1.47 1.00 | 0.06 -0.01 -0.01 | 0.00 0.00 | -1.41 -1.42", "O9 | 3.07 1.13 3.38 | 0.01 0.01 0.01 | 0.00 0.00 | -1.41 -1.41"]}, "curves_in_HSE06": {"columns": "x | Q in u½Å | the cell's energy in eV above its own minimum, of Ru_Hf(-1) | of Ru_Hf(-2). Brackets mark a point that the curve leaves out, as one charge's electrons are changing their state there or before it, and a dash one that wasn't obtained.", "points": ["-1.83 | -3.78 | 2.608 | (5.088)", "-1.36 | -2.81 | 1.408 | 3.557", "-0.90 | -1.86 | 0.608 | 2.297", "-0.45 | -0.92 | 0.146 | 1.316", "0.00 | 0.00 | 0.000 | 0.622", "0.25 | 0.52 | 0.044 | 0.348", "0.50 | 1.03 | 0.174 | 0.154", "0.75 | 1.55 | 0.386 | 0.038", "1.00 | 2.06 | 0.676 | 0.000", "1.48 | 3.05 | 1.426 | 0.138", "2.00 | 4.12 | (2.506) | 0.597", "2.53 | 5.22 | (3.891) | 1.397", "3.09 | 6.38 | – | 2.597"]}, "host_crystal": {"primitive_cell_Å": ["5.1136 0.0000 -0.0068", "0.0000 5.1816 0.0000", "-0.8647 0.0000 5.2237"], "supercell_matrix": [[-1, 2, -1], [1, 2, 1], [2, -1, -1]], "nearest_image_Å": 12.4, "means_over_directions_in_r²SCAN": {"optical_permittivity": 4.55, "static_permittivity": 17.6, "mean_longitudinal_optical_phonon_meV": 83}, "masses_of_one_band_and_valley_in_HSE06": {"electron": {"density_of_states": 1.6, "harmonic_mean": 1.3}, "hole": {"density_of_states": 3.1, "harmonic_mean": 2.7}}}, "run_times": ["HSE06 relaxation and search for lower electronic states in our DFT code, 3 runs (144 atoms): 45 to 55 s each on one H200.", "HSE06 in our DFT code: both charges' relaxations, the points of both curves, and the searches for lower electronic states (144 atoms): 342 s on one H200.", "HSE06 relaxation of the perfect supercell, and band edges in the primitive cell, in our DFT code (144 atoms): 19 s on one H200.", "HSE06 electron–phonon couplings with the band edges in our DFT code (144 atoms): 175 s on one H200.", "DD-r²SCAN in our DFT code: both charges' relaxations, the points of both curves, and the searches for lower electronic states (144 atoms): 424 s on one H200.", "DD-r²SCAN relaxation of the perfect supercell, and band edges in the primitive cell, in our DFT code (144 atoms): 17 s on one H200.", "HISS in our DFT code: both charges' relaxations, the points of both curves, and the searches for lower electronic states (144 atoms): 505 s on one H200.", "HISS relaxation of the perfect supercell, and band edges in the primitive cell, in our DFT code (144 atoms): 49 s on one H200.", "r²SCAN in our DFT code: both charges' relaxations, the points of both curves, and the searches for lower electronic states (144 atoms): 1,711 s on 32 vCPUs (AMD EPYC).", "r²SCAN relaxation of the perfect supercell, and band edges in the primitive cell, in our DFT code (144 atoms): 20 s on 32 vCPUs (AMD EPYC)."]}